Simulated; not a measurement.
{"formula": "K3Ra2AmO6", "space_group": "C2/m", "property": "magnetic ground state among collinear orders", "method": {"name": "r²SCAN", "program": "dft", "known_error": "On compounds of Ce, Yb and the actinides in our tests, it told rightly whether a magnet has a net moment or is an antiferromagnet in 29 of 41, and gave moments to 30 of 43 that have no magnetic order."}, "notes": ["The moments are spins alone, and a site's is that within a sphere whose radius is about 0.4 of its atom's shortest bond.", "A label such as O1 counts that element's sites, in the structure's order.", "The values with spin–orbit coupling rest on a further run, with no atom moved and the spins started along c. All the others leave it out.", "Nearly all the compounds of Am and Ra from which the hull is built are copies of like elements' compounds, so a missing competing phase is likelier than usual.", "A partly filled 5f shell has several states in r²SCAN, and a calculation can end in one that is up to 0.1 eV per atom above the lowest, with another gap and another ranking of the magnetic orders. In our tests against measurement, r²SCAN bound trivalent americium too weakly, by about 0.8 eV for each Am atom, and tetravalent by 0.4. So it can make americium divalent where it really isn't.", "The moments on americium are the spins alone, without the orbital moment, which opposes the spin and is usually as large or larger. The real moments on americium, and their order, may be quite different, or they may vanish.", "r²SCAN puts the filled 5f levels of americium too high and the empty ones too low, so the real gap may be much wider than r²SCAN's, as it was by 1.5 to 2 eV in our tests of three dioxides.", "With spin–orbit coupling a gap in r²SCAN is usually too narrow, so it needn't be nearer the real one than the gap without."], "caution": "Some of these results are doubtful; see the notes after them.", "structure": {"cell": {"a": 6.67, "b": 11.674, "c": 6.563, "beta": 109.94}, "sites": [["K", "2a", 0, 0, 0], ["K", "4g", 0, 0.3489, 0], ["Ra", "4h", 0, 0.168, 0.5], ["Am", "2d", 0, 0.5, 0.5], ["O", "4i", 0.2919, 0, 0.6925], ["O", "8j", 0.1999, 0.3665, 0.7006]], "relaxed_in": "r²SCAN", "starting_structure": "a guess, made by putting other elements into another crystal's structure, with its cell estimated from like compounds, by learned potentials and a fit to DFT's volumes"}, "values": {"magnetic_order": "ferromagnetic", "kind_of_order_is_decided_in_this_method": false, "net_moment_μB_per_formula_unit": 4.0, "magnetisation_T": 0.19, "site_moments_μB": {"Am": 4.1, "O1": -0.1, "O2": -0.1}, "with_spin_orbit": {"sizes_of_spin_moments_μB": {"Am": 3.87}, "net_spin_moment_μB_per_formula_unit": 3.87}, "without_it_on_the_same_k_points": {"sizes_of_spin_moments_μB": {"Am": 4.1}, "net_spin_moment_μB_per_formula_unit": 4.0}, "list_of_orders": [{"order": "parallel spins", "energy_meV_per_magnetic_atom": 0}, {"order": "spins opposed in all of the Am–Am pairs at 6.56 Å, none at 6.67 Å and none at 6.72 Å", "energy_meV_per_magnetic_atom": 0.1}, {"order": "spins opposed in none of the Am–Am pairs at 6.56 Å, all at 6.67 Å and half at 6.72 Å", "energy_meV_per_magnetic_atom": 0.8}, {"order": "spins opposed in half of the Am–Am pairs at 6.56 Å, none at 6.67 Å and all at 6.72 Å", "energy_meV_per_magnetic_atom": 0.9}]}, "ground_state": {"method": "r²SCAN", "program": "dft", "energy_above_hull_meV_per_atom": 0}, "notes_on_the_results": {"notes": ["By their coarse meshes of k-points, the list's energies can be several meV off.", "The magnetic order is undecided, since the lowest states are too close to rank with confidence. One of them has opposed spins and no net moment, and the values are for another.", "This is the lowest state found from seven collinear starts. The list's distances and energies, per Am, are from rougher runs with fewer k-points, on the structure relaxed from parallel spins. With the full k-points, and relaxed only where that promised a gain, the best other state lies within 0.1 meV per Am of it. The gap depends on the order: in r²SCAN and on the same k-points, another state, with opposed spins and no net moment, has a gap that is 0.12 eV wider. The list leaves out further states, from +1.0 up."]}}